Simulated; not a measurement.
{"fragment": "CH2OH", "formula": "CH3O", "face": "C54-TiSi₂(111)", "about": "Part of a network of reactions for the thermal atomic layer deposition of TiSi2 on itself. The slab was cut from the crystal at rev-vdW-DF2's lattice (a = 4.805, b = 8.267, c = 8.541 Å), and is 6.9 Å thick, with its lowest 42% of atoms held and Si outermost. In rev-vdW-DF2 it had the lowest surface energy of 26 endings of 9 low-index faces that aren't polar, each in its smallest cell, at chemical potentials midway between those of the film's equilibria with its two neighbouring solids. In rev-vdW-DF2's tests of this slab with Cl, CO and an adatom, a finer k-mesh than the energies' moved an energy of adsorption by up to 0.01 eV (1.1%), a wider cell (where the site was the same) by 0.006 eV (0.5%), and more held layers by 0.04 eV (3.5%), where the percentages are of those energies' mean size. The film is taken to be this form of the crystal, though it may grow in another, or be amorphous.", "method": "Plane-wave PAW DFT. rev-vdW-DF2 made the structures and vibrations, from starts that learned potentials proposed, and r²SCAN+rVV10, optB88-vdW and RPBE are single points on those structures. optB88-vdW is close kin to rev-vdW-DF2, so their agreement shows little, and RPBE has no dispersion, so it binds large fragments too weakly. A star marks what is adsorbed. Each fragment is alone in its cell on a clean face, where a film that grows is crowded and rough. Energies are electronic, with no zero-point energy unless they say so. The slab is Ti24Si48, with its lowest 30 atoms held, in a cell of 1.36 nm² by 22.5 Å, with a dipole correction. Its k-mesh is 2×2 shifted for structures and 3×3 for energies, which are extrapolated from a Gaussian smearing of 0.2 eV. Each energy had a search for lower electronic states. rev-vdW-DF2's also tested for a magnet, and the other methods have spin only where it found one. Free molecules and solids were relaxed in rev-vdW-DF2 too, in cells and meshes of their own, and each method has one cutoff for them and the slab. Atoms count as bonded within 1.22 times the sum of their covalent radii plus 0.1 Å, and hollows of different stacking aren't told apart. Wavenumbers are with the slab held still, so by the reduced mass the stretch of a bond to one of its atoms is too low, by up to about half where that atom is much the lighter.", "search": "The learned potential PET-MAD relaxed 40 starts, which were made by docking it at random sites. It then tried 16 changes to the lowest. Another learned potential relaxed 96 more starts. DFT relaxed 5 of the proposed structures.", "known_errors": ["Against 9 binding energies of H, O and small molecules on Ru, Rh and Ir, derived from measurements, the mean absolute error was 0.33 eV (29% of the mean size) in rev-vdW-DF2, 0.49 (43%) in r²SCAN+rVV10, 0.33 (29%) in optB88-vdW and 0.29 (25%) in RPBE. In rev-vdW-DF2, all of them were too strong. RPBE's error is mostly that of NH₃ and two alkanes, which it binds too weakly or not at all. In rev-vdW-DF2, 7 differences between them of over 0.2 eV (0.61 on average) were 25% off, and 100% had the right sign. So rev-vdW-DF2 missed our pass mark (0.2 eV and 25%, with differences under 50% off and 85% right in sign). Trends between faces are barely tested. No measured case had a halogen, a precursor or a large ligand, or was on Mo or a compound.", "A random 75 early fragments were searched again, about three times as hard and from another seed. In rev-vdW-DF2 that found a state over 0.1 eV lower (3% of a mean formation energy) in 6 of them, by at most 0.8 eV. The larger ones among them had had about 50 to 65 starts on PET-MAD, where later ones have 112."], "formation_energy_eV": {"reaction": "CH4(g) + H2O(g) → CH2OH* + 1.5 H2(g)", "rev-vdW-DF2": 1.15, "r²SCAN+rVV10": 1.22, "optB88-vdW": 1.11, "RPBE": 1.81, "range": "0.70 eV, 53% of their mean size (0.11 eV without RPBE)", "signs": "agree"}, "in_rev-vdW-DF2": {"bonded": "C to 1 Si; O to 1 Ti", "bonds_to_the_slab_Å": {"C1–Si(s)": [1.93], "O4–Ti(s)": [2.24]}, "own_bonds_Å": {"C1–H2": 1.1, "C1–H3": 1.1, "C1–O4": 1.46, "O4–H5": 0.98}, "bader_charge_e": -0.67, "bader_charges_e": {"C1": -0.19, "H2": 0.04, "H3": 0.03, "O4": -1.11, "H5": 0.56}, "work_function_eV": {"clean": 4.68, "with_it": 4.17}, "d_band_centre_of_the_bonded_atoms_when_clean_eV": 1.13, "largest_move_of_a_slab_atom_Å": 0.44, "poses_and_their_eV_above_it_on_the_structures_mesh": [["C to 1 Si; O to 1 Ti", 0.0], ["C to 1 Si; O to 1 Ti", 0.1], ["C to 1 Si and 1 Ti; H to 1 Ti", 0.14], ["C to 1 Si", 0.24]], "structure_Å": "C1 0.00 0.00 1.79; H2 -0.79 0.27 2.51; H3 0.71 -0.70 2.26; O4 0.69 1.20 1.35; H5 1.37 1.51 1.98; Si(s) -0.64 -0.69 0.11; Ti(s) 0.90 1.36 -0.88"}, "run_times": ["a search for a fragment's poses with the learned potential PET-MAD (77 atoms): 128 s on 16 vCPUs (AMD EPYC).", "relaxations with a learned potential, and not DFT (77 atoms): 17 s on one shared H100.", "rev-vdW-DF2 relaxation of a slab, 6 runs (72 to 77 atoms): 25 to 173 s each on 16 vCPUs (AMD EPYC, Intel Xeon).", "rev-vdW-DF2 single point on a slab, with a search for lower electronic states, 3 runs (72 to 77 atoms): 15 to 216 s each on 16 vCPUs (AMD EPYC).", "r²SCAN+rVV10 single point on a slab, with a search for lower electronic states, 2 runs (72 to 77 atoms): 68 to 113 s each on 16 vCPUs (AMD EPYC).", "optB88-vdW single point on a slab, with a search for lower electronic states, 2 runs (72 to 77 atoms): 23 to 101 s each on 16 vCPUs (AMD EPYC, Intel Xeon).", "RPBE single point on a slab, with a search for lower electronic states, 2 runs (72 to 77 atoms): 31 to 82 s each on 16 vCPUs (AMD EPYC, Intel Xeon).", "rev-vdW-DF2 force constants of an adsorbate by finite differences in the DFT code (77 atoms): 571 s on 16 vCPUs (AMD EPYC)."]}